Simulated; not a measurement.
{"formula": "Mn2GaS4", "space_group": "Fd-3m", "property": "magnetic moments under pressure", "method": {"name": "r²SCAN, from cells of slightly less and more volume with the shape and atoms relaxed, at 0 K", "program": "dft", "known_error": "In our tests of r²SCAN on three strongly magnetic metals, the net moment's fall with pressure was within 12% of the measured one in two of them, but three times too small in YFe₂, and in 29 crystals whose d ln m/d ln V was 1 or more, another meta-GGA found no magnetic order in half, and typically differed by a factor of two in the rest."}, "notes": ["The remaining notes are on the crystal's structure and ground state.", "Without a U, r²SCAN can turn an insulating sulfide or selenide with moments into a metal, as r²SCAN did GaV₄S₈ in our tests, though most such metals had no gap in HSE06 either.", "r²SCAN can give a metal moments that are too large, or that the real one lacks, and can choose the wrong order."], "structure": {"origin_choice": 2, "cell": {"a": 10.213}, "sites": [["Mn", "16c", 0, 0, 0], ["Ga", "8b", 0.375, 0.375, 0.375], ["S", "32e", 0.2446, 0.2446, 0.2446]], "relaxed_in": "r²SCAN", "starting_structure": "a calculated one from the Alexandria database"}, "values": {"log_moment_slope_with_log_volume": 0.2, "hydrostatic_bulk_modulus_GPa": 85.2}, "ground_state": {"method": "r²SCAN", "program": "dft", "energy_above_hull_meV_per_atom": 35, "magnetic_order": "ferromagnetic"}, "notes_on_the_results": {"notes": ["With 2% less and more volume (steps of 0.02 in ln V), and the shape and atoms relaxed, in the same magnetic order, the pressure changes by +1.78 and −1.62 GPa, which is a bulk modulus of 85.2 GPa.", "The integral of the spin density's size, which is 1.30 μB per atom, changes by −0.35% when squeezed and by +0.45% when stretched, so d ln m/d ln V is 0.20. The net moment changes by 0.000 and +0.007 μB per formula unit."]}, "run_times": {"this_property": ["r²SCAN relaxation in a fixed cell, 3 runs (14 atoms, 7×7×7 k-mesh, spin-polarised): from 6 s (2 steps) to 15 s (1 step) on 16 vCPUs, summing to 31 s."]}}